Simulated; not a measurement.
{"formula": "Cu4Au3Ga2", "space_group": "C2/m", "property": "electric field gradients and quadrupole couplings", "method": {"name": "r²SCAN", "program": "dft", "known_error": "These runs use's own PAW data, which differ from the ground state's."}, "notes": ["The gradients are for atoms at rest. Vzz is the tensor's principal value of largest size. A coupling is the size of eQVzz/h, for the isotope's tabulated quadrupole moment Q (Stone, IAEA, INDC(NDS)-0833, 2021). A site's number counts its element's sites in the structure's order.", "Spin–orbit coupling is left out, which can move the gradients at and beside Au. In our tests it moved some heavy elements' by next to nothing, and Bi's in Bi₂Se₃ by over half."], "caution": "Some of these results are doubtful; see the notes after them.", "values": {"sites": {"Cu1": {"Vzz_1e21_V_per_m2": -1.71, "asymmetry": 0.3, "isotope": "63Cu", "quadrupole_coupling_size_MHz": 9.09, "highest_NQR_line_MHz": 4.61}, "Cu2": {"Vzz_1e21_V_per_m2": 1.76, "asymmetry": 0.68, "isotope": "63Cu", "quadrupole_coupling_size_MHz": 9.38, "highest_NQR_line_MHz": 5.04}, "Au1": {"Vzz_1e21_V_per_m2": -7.04, "asymmetry": 0.1, "Vzz_axis": "towards a neighbouring Cu", "isotope": "197Au", "quadrupole_coupling_size_MHz": 93.1, "highest_NQR_line_MHz": 46.6}, "Au2": {"Vzz_1e21_V_per_m2": -7.75, "asymmetry": 0.18, "Vzz_axis": "at 36° to its shortest bond (to Ga)", "isotope": "197Au", "quadrupole_coupling_size_MHz": 103, "highest_NQR_line_MHz": 51.5}, "Ga": {"Vzz_1e21_V_per_m2": -3.74, "asymmetry": 0.06, "isotope": "69Ga", "quadrupole_coupling_size_MHz": 15.5, "highest_NQR_line_MHz": 7.73}}}, "structure": {"cell": {"a": 11.646, "b": 3.61, "c": 6.598, "beta": 110.27}, "sites": [["Cu", "4i", 0.108, 0, 0.6895], ["Cu", "4i", 0.3291, 0, 0.007], ["Au", "2a", 0, 0, 0], ["Au", "4i", 0.4224, 0, 0.6338], ["Ga", "4i", 0.2289, 0, 0.2883]], "relaxed_in": "r²SCAN", "starting_structure": "a calculated one from the Alexandria database"}, "ground_state": {"method": "r²SCAN", "program": "dft", "energy_above_hull_meV_per_atom": 39, "magnetic_order": "none"}, "notes_on_the_results": {"notes": ["By Löwdin's projections in the DFT code, Au1's d orbitals hold 9.71 electrons, and dxy + dx²−y² − (dxz + dyz)/2 − dz² is −0.02, with z along the axis of Vzz; Au2's d orbitals hold 9.67 electrons, and dxy + dx²−y² − (dxz + dyz)/2 − dz² is 0.00, with z along the axis of Vzz. These counts move charge from anions to cations, so they compare only between sites with like neighbours, and to about 0.03 electron. A positive imbalance makes Vzz more positive, but uneven p orbitals, which aren't counted, often outweigh it.", "The gradient at Au1 and Au2 is less sure than the known error says. Those of linear gold(I) were 11 to 38% too small, and those of square-planar gold(III) up to 1.9 mm/s off, most of all where the measured one is near zero.", "At Cu1, Cu2 and Ga, a coarser mesh of k-points may change the gradient by up to a quarter, or by 0.04 × 10²¹ V/m² where it is small."]}, "run_times": {"this_property": ["r²SCAN single point with electric field gradients (9 atoms, 3,159 k-points): 51 s on 16 vCPUs (Intel Xeon).", "r²SCAN single point with electric field gradients on a coarser k-mesh as a check (9 atoms, 1,470 k-points): 55 s on 4 vCPUs (Intel Xeon).", "r²SCAN single point (9 atoms, 800 k-points): 27 s on 16 vCPUs (AMD EPYC).", "Together these used 24 vCPU-minutes."]}}